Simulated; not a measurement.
{"formula": "Y2Ti2O7", "space_group": "Fd-3m", "property": "relaxed structure and ground state", "method": {"name": "RPBE", "program": "dft", "in_general": "The crystal is relaxed with density functional theory in a plane-wave PAW code, using RPBE, a GGA functional, with spin. DFT starts from a learned potential's guess (PET-MAD or PET-OMat) where that lies near the starting structure, and from the starting structure too where the guess goes far. A few collinear magnetic orders are tried wherever a moment survives, and the relaxation keeps the starting symmetry unless such an order lowers it. All this is at 0 K, for perfectly ordered crystals, without zero-point energy, spin–orbit coupling, a Hubbard U or long-range dispersion forces."}, "values": {"volume_Å3_per_atom": 12.2, "density_g_per_cm3": 4.77, "formation_energy_eV_per_atom": -3.143, "band_gap_eV": 2.77, "least_direct_gap_eV": 2.8, "magnetic_order": "none"}, "structure": {"origin_choice": 2, "cell": {"a": 10.239}, "sites": [["Y", "16c", 0, 0, 0], ["Ti", "16d", 0.5, 0.5, 0.5], ["O", "8a", 0.125, 0.125, 0.125], ["O", "48f", 0.4206, 0.125, 0.125]], "relaxed_in": "RPBE", "starting_structure": "a measured one from the Crystallography Open Database", "before_relaxation": {"space_group": "Fd-3m", "origin_choice": 2, "cell": {"a": 10.099}, "sites": [["Y", "16c", 0, 0, 0], ["Ti", "16d", 0.5, 0.5, 0.5], ["O", "8a", 0.125, 0.125, 0.125], ["O", "48f", 0.4247, 0.125, 0.125]]}}, "measured": ["Measured at 293 K: a = 10.099 Å (Chtoun et al., European Journal of Solid State and Inorganic Chemistry 34, 553, 1997; COD 4030878). The relaxed volume is 4.2% larger. In the measured cell, the relaxed fractional coordinates put every atom within 0.05 Å of its measured place."], "notes_on_the_results": {"notes": ["Relaxed Y₂Ti₂O₇: space group Fd-3m, 22 atoms in the primitive cell, 12.20 Å³ per atom, 4.77 g/cm³", "Neighbours: Y has 8 O (2 at 2.22 and 6 at 2.52 Å, the nearest two 180° apart). Ti has 6 O at 1.98 Å [TiO₆ octahedron, angles 84 to 96°]. O1 has 4 Y at 2.22 Å. O2 has 2 Ti at 1.98 Å (132° apart) and 2 Y at 2.52 Å. The shortest Y–Y distance is 3.62 Å, Y–Ti 3.62 Å and Ti–Ti 3.62 Å.", "Formation energy: −3.143 eV per atom, from hcp Y (space group P6_3/mmc), hcp Ti (space group P6_3/mmc) and O₂ molecules.", "Magnetism: no moments survive from a start with parallel spins.", "Band gap (RPBE): 2.77 eV, indirect, from X to Γ. The least direct gap is 2.80 eV, at Γ."]}, "run_times": {"this_calculation": ["RPBE single point, 2 runs (22 atoms): 5 s (5×5×5 k-mesh) and 14 s (4×4×4 k-mesh, spin-polarised) on 4 vCPUs (AMD EPYC).", "RPBE relaxation (22 atoms, 4×4×4 k-mesh, 5 steps): 23 s on 4 vCPUs (AMD EPYC).", "RPBE single point with band energies, 2 runs (22 atoms, 4×4×4 k-mesh): 8 s (bands at 20 k-points) and 10 s (bands at 5 k-points) on 4 vCPUs.", "Together these used 4.0 vCPU-minutes."]}}